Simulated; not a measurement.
{"formula": "CuGeO3", "space_group": "Pmma", "property": "band gap", "method": {"name": "HSE06, without phonons or spin–orbit coupling", "program": "our DFT code", "known_error": "In our tests on nine magnetic oxides of copper, HSE06's gap was always wider than the measured one, by 1.4 eV on average."}, "notes": ["Whether the gap is direct is judged in the zone of the magnetic cell, which is twice as large as the crystal's primitive cell and folds its bands.", "Excitations within a partly filled d shell can absorb light far below this gap.", "The remaining notes are on the crystal's structure and ground state.", "r²SCAN+rVV10 can choose the wrong magnetic order, or give one to a crystal that really has none."], "values": {"band_gap_eV": 3.87, "gap_type": "direct", "least_direct_gap_eV": 3.87, "sizes_of_the_largest_moments_within_atomic_spheres_μB": {"Cu": 0.76}}, "measured": ["The measured optical gap is about 3.5 eV, at an unstated temperature, from the absorption edge, taken here to be of the form with space group Pmma (quoted by Otto, arXiv:1705.00526, 2017).", "A measured optical gap includes the effect of vibrations, which usually narrow it, by as much as 1 eV in the widest gaps. The exciton's binding lowers it too, and only some calculations include that. It can lie above a calculated one where the gap is indirect or forbidden, or where it is read from a Tauc plot, which depends on the kind of transition that is assumed.", "Measured: band gap 3.5 eV (orthorhombic chain germanate, optical absorption).", "Measured on Cu6Ge6O18 (dehydrated dioptase type, R-3): band gap 3.47 eV (powder, 300 K, UV-VIS reflectance)."], "structure": {"cell": {"a": 8.23, "b": 2.947, "c": 4.819}, "sites": [["Cu", "2a", 0, 0, 0], ["Ge", "2f", 0.25, 0.5, 0.4337], ["O", "2e", 0.25, 0, 0.6403], ["O", "4j", 0.0776, 0.5, 0.2222]], "relaxed_in": "r²SCAN+rVV10", "starting_structure": "a calculated one from the Materials Project"}, "ground_state": {"method": "r²SCAN+rVV10", "program": "our DFT code", "energy_above_hull_meV_per_atom": 61, "band_gap_eV": 1.65, "magnetic_order": "antiferromagnetic"}, "notes_on_the_results": {"notes": ["The remaining notes are on the crystal's structure and ground state.", "The crystal's relaxation began in space group Pmna with 20 atoms in the primitive cell, and ended within 0.03 Å of the higher symmetry of space group Pmma.", "An estimate puts this formula's other structure higher. It rests on a stored DFT result in VASP's r²SCAN+rVV10, shifted by a fit to the scale of our DFT code's r²SCAN+rVV10. Only the shift depends on a structure that a learned potential relaxed."]}, "run_times": {"this_property": ["Our DFT code, HSE06 single point with band energies (20 atoms, 32 k-points, bands at 3 k-points, spin-polarised): 43 s on 16 vCPUs (AMD EPYC)."]}}